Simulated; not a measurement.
{"formula": "Na3Dy3HfS8", "space_group": "R-3m", "property": "refractive index and optical absorption", "method": {"name": "r²SCAN by independent particles, moved to HSE06's gap, without excitons, local fields, phonons or spin–orbit coupling", "program": "our DFT code", "known_error": "We have no test with 4f electrons held in the core, and in our tests on 54 other crystals with direct gaps over 1.2 eV, it missed the refractive index measured below the gap by 3% on average."}, "notes": ["The 4f electrons of Dy are held in the core, so every transition from or to them is missing, and the real crystal can absorb light below these onsets.", "The onsets share the error of HSE06's gap. In our tests on six semiconductors with 4f electrons in the core, HSE06's gap was narrower than the measured one, mostly an edge of absorption, by 0.35 eV on average and by up to 0.6.", "The remaining notes are on the crystal's structure and ground state.", "Dy is calculated as trivalent, with its 4f electrons held in the core, so their moment and levels are left out. Its PAW file is pslibrary's, regenerated with an added f projector that was set by agreement with VASP.", "The gap in r²SCAN is usually too narrow, but the 4f levels that are left out, above all Pr's and Tb's, can really lie inside a wide gap, and make the real one narrower still.", "The ground state's values with spin–orbit coupling are our DFT code's without it, plus the changes that VASP finds in r²SCAN, since our DFT code can't add it with our PAW files that hold 4f electrons in the core."], "caution": "Some of these results are doubtful; see the notes after them.", "structure": {"cell": {"a": 7.821, "c": 19.986}, "sites": [["Na", "9d", 0.5, 0, 0.5], ["Dy", "9e", 0.5, 0, 0], ["Hf", "3a", 0, 0, 0], ["S", "6c", 0, 0, 0.2572], ["S", "18h", 0.1572, 0.8428, 0.0725]], "relaxed_in": "r²SCAN", "starting_structure": "a calculated one from the Alexandria database"}, "values": {"refractive_index_at_long_wavelengths": 2.27, "electronic_permittivity": 5.15, "refractive_index_at_589_nm": 2.4, "refractive_index_at_589_nm_by_polarisation": {"across c": 2.47, "along c": 2.25}, "birefringence_at_long_wavelengths": 0.167, "birefringence_at_589_nm": 0.214, "abbe_number": 13, "onset_of_direct_absorption_at_1_per_μm_eV": 3.27, "onset_above_band_gap_eV": 0.42, "onset_of_direct_absorption_at_10_per_μm_eV": 3.79, "direct_absorption_at_589_nm_per_μm": 0, "efficiency_of_an_ideal_solar_cell_0.5_μm_thick_by_direct_absorption_percent": 2.8}, "ground_state": {"method": "r²SCAN", "program": "our DFT code", "energy_above_hull_meV_per_atom": 0, "magnetic_order_without_4f_moments": "none"}, "notes_on_the_results": {"notes": ["Every transition is moved up by 0.54 eV, which makes the least direct gap 2.85 eV, as in HSE06. That is also its band gap.", "The transition across r²SCAN's least direct gap, at Γ, is weak: its Kane energy 2|p|²/m is 0.07 eV, as a mean over polarisations (0.10 across c and 0.00 along c). That is summed over the 2 transitions within about 0.03 eV of the lowest. The first transition at that point whose mean Kane energy is 1 eV or more lies 0.90 eV higher.", "Direct absorption that is under 1 per μm, but can still matter in a thick piece, begins at the least direct gap of 2.85 eV.", "Some polarisation reaches 1 per μm at 3.17 eV, and at 3.58 eV all of them do, a spread of 0.41 eV. By axis, it is first reached at 3.17 eV across c and 3.58 eV along c.", "Up to 10 eV, the mean ε₂, smoothed by 0.1 eV, has peaks of 8.4 at 4.3 eV and 8.0 at 7.3 eV.", "Sunlight (AM1.5G) offers 2.7 mA/cm² above the band gap of 2.85 eV, of which a film 500 nm thick on a mirror, with no reflection at its front, absorbs 1.2. With only the radiative loss of a perfect absorber with that gap, a film's efficiency would be 2.8%.", "Spin–orbit coupling, which is left out, narrows the least direct gap by an estimated 0.07 eV, and may move the onsets by as much."]}, "run_times": {"this_property": ["Our DFT code, HSE06 single point with band energies (15 atoms, 3×3×3 k-mesh, bands at 3 k-points): 85 s on 16 vCPUs (Intel Xeon).", "Our DFT code, r²SCAN single point with independent-particle optics (15 atoms, 4×4×4 k-mesh, 153 bands, k·p interpolation between the k-points): 1.9 min on 4 vCPUs (Intel Xeon).", "Our DFT code, r²SCAN single point with independent-particle optics (15 atoms, 4×4×4 k-mesh, 1 k-point for the optics, 46 empty bands): 44 s on 4 vCPUs (Intel Xeon).", "Together these used 33 vCPU-minutes."]}}